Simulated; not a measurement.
{"film": "amorphous InGaZnO₄", "defect": "one added H", "method": "Plane-wave PAW DFT in VASP 6.6.1, with the potentials In_d, Ga_d_GW, Zn, O and H, at 450 eV, in a periodic amorphous cell of about 72 metal atoms, made self-consistent at the one k-point (¼, ¼, ¼). Each run begins with a rough one in PBEsol, which in a charged cell gives a BRMIX warning, as it starts from neutral atoms. Every run is a single point at a structure that r²SCAN relaxed in our DFT code, in a cell that a learned potential had quenched. A defect's structure is a minimum from a search about one site. It needn't be the lowest there, nor its charge the stable one. The cell has one defect for about 100 O, and a uniform background cancels any charge. Its O are matched to the perfect film's by the least movement, which also names any vacant site, and a distance from the defect is from the nearest of that site and its H. r²SCAN and LAK are meta-GGAs, and HSE06 is a screened hybrid. A shift is a core electron's binding energy, as XPS sees it, less its element's mean in the perfect cell. An initial-state shift has no hole, and is that of the depth of r²SCAN's 1s level, for the metals too. A shift with the hole comes from the cost in total energy of taking an electron from one atom's O 1s, In 3d, Ga 2p or Zn 2p shell and out of the cell, while the valence electrons relax, without spin, and the atoms and the other core electrons are held. That cost less the 1s level's depth is set against its mean over eight O, or two atoms of that metal, drawn at random from the perfect cell, and the difference is added to the initial-state shift. A defect's cell is aligned with the perfect one on the levels of the half of the atoms that lie furthest from the defect. The atoms described are any hydroxyl's O, the nearest metal to any H on metal and, where electrons are trapped, the nearby metal or pair of metals whose spheres gain most s electrons in r²SCAN. Beside an H, those must also match the metals that hold the electrons in our DFT code. If that leaves no O or no metal, the most changed one is added, which is that within 4 Å whose 1s level the defect moves most, up or down. In, Ga and Zn count as bonded to O within 2.65, 2.35 and 2.5 Å, and to H within 2.45, 2.2 and 2.25, and H to O within 1.3.", "film's_making": "The film is modelled by 8 cubic, periodic and stoichiometric cells of 168 atoms, with no surface and no hydrogen of their own. A learned potential cooled each from a melt, at 10 K/ps from 1,900 to 700 K, at no pressure. r²SCAN relaxed the cells to zero pressure, though a cube keeps a shear stress of about 1 GPa, and aged them: it put a vacancy (neutral, and +2) or a proton at each O, or a hydride beside each metal atom, relaxed, undid that and relaxed again, and kept any form that was over 0.04 eV lower with no O–O or metal–metal bond. A wider search can still find lower ones. A sputtered or ALD film isn't made so, and its structure may differ.", "known_errors": "An initial-state shift can have the wrong sign beside a defect: in our first 450 or so defects, r²SCAN's hole added 0.4 to 1.0 eV at a hydroxyl, and took 0.3 to 1.0 eV from a metal with trapped electrons, 0.2 ± 0.1 from a hydride's metal and 0.1 ± 0.2 from an O beside a vacancy. Beside a charged defect that was alone, with no free carriers, the shifts would be roughly 0.2 eV higher for each positive charge and lower for each negative one, which can be 100% of them, and that isn't added. The few drawn atoms leave the zero of the shifts with a hole unsure by about 0.04 eV, or 8% of a shift of 0.5 eV. In five defects' cells, a cutoff of 600 eV or four k-points moved r²SCAN's shifts by at most 0.01 eV, or 2% of their mean size. Between gases, such shifts were within about 5% of those of PySCF with all electrons, though each metal had only two or three gases. No larger cell was tried, and no second code has repeated a film.", "lab_check": "Against hydroxyls' measured O 1s shifts in eight crystalline hydroxides and oxyhydroxides, r²SCAN's were 14% (0.16 eV) off on average, mostly too small, which passes our bar of 25%. LAK's and HSE06's were 12% off. In amorphous InGaZnO₄, ZnGa₂O₄ and ZnAl₂O₄, seven separations of O 1s from a metal's line, less the same in that metal's own oxide, were 92% (0.23 eV) off in r²SCAN, which misses that bar, though the sources themselves scatter by 0.1 to 0.3 eV. The shifts of metal–metal bonds in GaSe and InSe had the right sign and were 33% too small, but are too few for a test. No shift at a vacancy or a hydride was checked.", "series": "XPS shifts: added H atoms in amorphous InGaZnO₄", "cell": {"name": "cell 4, site 122", "atoms_with_no_defect": "In24 Ga24 Zn24 O96", "side_Å": 12.96, "film's_density_g/cm³": 5.84}, "charge": "−1", "hydrogen_is": "a hydroxyl", "atoms_within_4_Å_of_the_defect_or_described_below,_by_their_numbers_in_this_cell,_xyz_in_Å": "H 168: 0.00 0.00 0.00; O 100: 0.18 0.82 0.50; O 90: 0.16 -1.27 -1.27; Zn 61: -0.13 0.57 -2.02; O 84: -1.94 0.81 -1.10; Ga 36: 1.23 -2.08 0.03; In 15: 0.41 0.15 2.50; Zn 53: -2.45 -0.76 0.08; Zn 54: -1.18 2.37 0.13; O 82: -1.74 -0.59 2.00; O 141: 0.61 -1.99 1.76; O 113: 2.61 -0.86 -0.09; In 0: 1.94 2.16 0.11; O 133: 1.33 1.83 -1.91; O 161: 2.46 1.01 1.98; O 122: 0.49 3.13 1.36; Zn 71: -0.13 -2.70 -2.46; Zn 62: -1.18 -2.45 2.53; O 149: -2.68 2.44 1.58; O 134: -1.16 0.91 -3.70; In 14: -3.15 -3.27 -0.54", "about_this_form": ["Its H is bonded as at charge +1, and metals nearby trap the two further electrons. Except in Ga-rich films with no In, such forms nearly always lie over their site's form at +1 in HSE06, even with the Fermi level at the conduction edge.", "The film doesn't go back once this defect is undone, so its changes include a lasting rearrangement."], "atoms": [{"line": "O 1s of atom 100", "is": "a hydroxyl's O", "neighbours_(and_how_many_O_each_metal_has)": "Zn at 2.10 Å (5 O), In at 2.12 Å (6 O), In at 2.25 Å (6 O); H at 0.975 Å", "from_the_defect_Å": 0.98, "in_the_perfect_film": "Zn at 2.02 Å (4 O), Zn at 2.04 Å (4 O), In at 2.06 Å (5 O), In at 2.16 Å (6 O)", "moved_from_there_Å": 2.7, "initial-state_shift_in_r²SCAN_eV": 0.92, "of_which_the_change_from_the_perfect_film_eV": 1.35, "shift_with_the_hole_eV": {"r²SCAN": 1.44, "LAK": 1.55, "HSE06": 1.46}}, {"line": "In 3d of atom 14", "is": "a metal with a share of the trapped electrons", "neighbours": "O at 2.06, 2.33, 2.33 and 2.45 Å; nearest metal Zn at 2.68 Å", "from_the_defect_Å": 4.58, "in_the_perfect_film": "O at 2.01, 2.03, 2.17, 2.18 and 2.48 Å; nearest metal Ga at 3.03 Å", "moved_from_there_Å": 0.38, "s_electrons_gained_in_r²SCAN": 0.16, "initial-state_shift_in_r²SCAN_eV": 0.13, "of_which_the_change_from_the_perfect_film_eV": 0.2, "shift_with_the_hole_eV": {"r²SCAN": -0.45, "LAK": -0.43, "HSE06": -0.52}}], "other_atoms_within_4_Å": {"columns": "the atom (and its neighbours), its distance from the defect in Å, its initial-state shift in r²SCAN, and the change in that from the perfect film, in eV", "rows": ["O 90 (GaZn2) 1.80 0.26 0.44", "Zn 61 (4 O) 2.10 0.20 0.58", "O 84 (GaZn3) 2.37 -0.26 0.00", "Ga 36 (4 O) 2.42 0.21 0.26", "In 15 (6 O) 2.54 0.38 0.51", "Zn 53 (3 O, was 4 O) 2.57 0.53 0.88", "Zn 54 (5 O, was 4 O) 2.65 0.03 0.27", "O 82 (In2Zn2, was InZn2) 2.72 0.26 1.02", "O 141 (In2GaZn) 2.73 0.44 0.32", "O 113 (Ga3) 2.75 0.32 -0.13", "In 0 (6 O, was 5 O) 2.91 0.55 0.25", "O 133 (InGaZn) 2.96 0.14 0.31", "O 161 (In3Ga) 3.31 0.25 0.18", "O 122 (InGaZn2, was In2Zn) 3.45 0.07 0.40", "Zn 71 (4 O) 3.66 0.07 0.23", "Zn 62 (4 O) 3.71 0.64 0.80", "O 149 (In2Zn2) 3.95 0.92 0.33", "O 134 (Ga2Zn2) 3.98 0.97 0.27"]}, "initial-state_shifts_in_r²SCAN_of_the_cell's_95_O_other_than_a_hydroxyl's": {"mean_change_from_the_perfect_film_of_the_10_within_4_Å_eV": 0.31, "greatest_eV": {"here": 1.13, "at_the_same_sites_in_the_perfect_film": 1.13}, "number_over_+0.8_eV": {"here": 3, "at_the_same_sites_in_the_perfect_film": 1}}, "rough_addition_to_the_shifts_beside_the_defect_if_it_were_alone,_with_no_background_or_free_carriers,_as_a_point_charge_in_the_film's_calculated_static_permittivity_eV": -0.2, "mean_seconds_for_one_hole_on_16_vCPUs,_with_the_last_two_starting_from_r²SCAN's_orbitals": {"the start in PBEsol": 264, "r²SCAN": 406, "LAK": 438, "HSE06": 2335}, "run_times": ["r²SCAN ground state, with core levels and field gradients, in VASP, 2 runs (168 to 169 atoms): 828 to 1,881 s each on 16 vCPUs (AMD EPYC, Intel Xeon).", "single points with a core hole in r²SCAN, then LAK, then HSE06, in VASP, 2 runs (169 atoms): 3,186 to 3,700 s each on 16 vCPUs (Intel Xeon).", "LAK ground state, with core levels and field gradients, in VASP (169 atoms): 729 s on 16 vCPUs (Intel Xeon).", "HSE06 ground state, with core levels and field gradients, in VASP (169 atoms): 2,849 s on 16 vCPUs (AMD EPYC)."]}